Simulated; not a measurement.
{"formula": "GeSi3", "space_group": "P-4m2", "property": "point defect", "of": {"defect": "As on Ge's site"}, "method": {"name": "HSE06 supercell at one k-point, with the atoms relaxed from where r²SCAN left them after a search in PBEsol, and corrected for its size, with r²SCAN's changes of energy in a larger supercell of 96 atoms", "program": "VASP 6.6.1, with our DFT code for the band gap and the permittivities, our DFT code for the step to the valence-band top, and pydefect 0.10.1 for the correction", "known_error": "Twenty donors' levels were 0.13 eV from measured ones on average, but the eight deeper than 0.1 eV were 0.3 off and the worst 1.2; those tests had no larger supercell and no relaxation in the hybrid. Any check of this hybrid's levels against measurement, here or in the notes, used r²SCAN's step from the supercell's highest filled level to the valence-band top. None was repeated with the hybrid's own step, which is used here. That step is calculated in our DFT code, and is taken to be the same in VASP."}, "notes": ["Charges from +1 to −1 were calculated, in a supercell of 48 atoms whose images lie 10.3 Å apart. There, at one mean-value k-point, away from Γ, VASP relaxed seven defect structures with PBEsol, and then, with r²SCAN, the best at each charge that the defect held. A relaxation stops, often at its first step in the second functional, once it is predicted to gain under 4 meV more in the first or 8 meV in the second, and that gain is counted. One that runs out of steps may have up to 50 meV left. The size correction (after Kumagai and Oba) uses a static permittivity of 12.3.", "Only the nearest neighbours are listed, so longer bonds may be left out."], "caution": "Some of these results are doubtful; see the notes after them.", "values": {"host_band_gap_eV": 0.93, "stable_charges": [1, 0], "transition_levels": [{"charges": "+1/0", "above_valence_band_eV": null, "below_conduction_band_eV": null}]}, "structure": {"cell": {"a": 3.885, "c": 5.493}, "sites": [["Ge", "1a", 0, 0, 0], ["Si", "1c", 0.5, 0.5, 0.5], ["Si", "2g", 0, 0.5, 0.2549]], "relaxed_in": "r²SCAN", "starting_structure": "an ordered model of a disordered alloy, made by putting other elements into a structure from the Materials Project or the Crystallography Open Database and relaxing it with the learned potential PET-OMat"}, "ground_state": {"method": "r²SCAN", "program": "our DFT code", "energy_above_hull_meV_per_atom": 8, "magnetic_order": "none"}, "notes_on_the_results": {"notes": ["VASP then relaxed the perfect cell and three of the defect's structures in HSE06, on the same lattice. The perfect cell's atoms hardly moved. The valence-band top is the perfect cell's highest level, moved by HSE06's own step from its k-point to the true top, and the gap of 0.9 eV is HSE06's by our DFT code. The step from the perfect cell's highest filled level to the valence-band top is 0.26 eV, by two HSE06 runs in our DFT code on r²SCAN's structures: the perfect supercell at its one k-point, and the crystal's own cell on a k-mesh. Having only one k-point shifts that level, usually downwards through the exact exchange, and counting the step from it cancels that error.", "A carrier is widely spread in the hybrid. In so small a cell its exchange with itself and the size correction then make its level too deep, so that isn't settled.", "With r²SCAN, VASP also relaxed the states that are stable or nearly so in a larger supercell, of 96 atoms whose images lie 13.5 Å apart, and corrected them likewise. That changed their energies by +0.01 eV at +1 and −0.26 eV at 0. HSE06 wasn't run in that cell, and its energies at those charges are given the same changes.", "As the Fermi level rises through the gap, the defect's charge goes from +1 to 0. (+1/0) isn't settled, and came out 0.82 eV above the valence-band top and 0.10 eV below the conduction-band bottom. No negative state was found to be stable in the gap.", "Counting from the valence-band top, the study from r²SCAN's energies, in the same gap, has (+1/0) at 0.89 eV.", "At a charge of +1, it has 4 Si at 2.42 Å, where Ge had 4 Si at 2.39 Å. At a charge of 0, with one unpaired electron and 40% of the atoms' spin on one As and four Si, it has 4 Si at 2.44 Å, where Ge had 4 Si at 2.39 Å.", "The defect's own relaxation in HSE06 gained 0.00 eV at +1, 0.00 eV at 0 and 0.00 eV at −1. At a charge of 0 a carrier has a wide orbital, which in so small a cell gains up to 0.13 eV too much by exchange with itself, so it may be bound that much less.", "The remaining notes are on the crystal's structure and ground state.", "At its size, the gap in r²SCAN is typically 20 to 40% too narrow, by our tests, and can be under half the real one."]}, "run_times": {"this_property": ["Our DFT code, r²SCAN single point (4 atoms, 108 k-points): 3 s on 4 vCPUs (AMD EPYC).", "Our DFT code, HSE06 single point with band energies (4 atoms, 245 k-points, bands at 4 k-points): 32 s on 16 vCPUs (AMD EPYC).", "Our DFT code, r²SCAN single point with band energies (4 atoms, 216 k-points, bands at 4 k-points): 5 s on 4 vCPUs (AMD EPYC).", "Our DFT code, r²SCAN DFPT Γ-point phonons, permittivity and Born charges with their ground state (4 atoms, 256 k-points, 1,372-point k-mesh for the density and further k-points of its own for the field's response): 28 s on 4 vCPUs (AMD EPYC).", "pydefect, finite-size charge corrections, 10 runs: 1 to 3 s each on 4 vCPUs (AMD EPYC), summing to 19 s.", "Our DFT code, HSE06 single point of the perfect supercell for the step to the valence-band top (48 atoms, 1 k-point): 6 s on 16 vCPUs (Intel Xeon).", "Our DFT code, HSE06 single point with band edges for the step to the valence-band top (4 atoms, 245 k-points): 5 s on 16 vCPUs (Intel Xeon).", "Its runs, timed or not, include those on the perfect crystal, and the semilocal search for the defect's structures."]}}